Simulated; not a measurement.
{"formula": "CaAu", "space_group": "Cmcm", "property": "phonon-limited electrical resistivity", "method": {"name": "Harmonic phonons and their coupling to the electrons by linear response in PBEsol, with spin–orbit coupling, and then the Boltzmann equation, whose result our own script scales to the converged plasma energy", "program": "dft", "known_error": "In our tests on 16 heavy metals it gave 0.6 to 1.3 times the measured resistivities, and typically 0.85 times."}, "notes": ["The mesh of phonons stands for a supercell 12 Å wide. The electrons' smearing of 0.4 eV, with which the phonons were calculated, can hide a weak charge-density wave. For the sums over the Fermi surface, the phonons and their coupling were interpolated onto a much denser mesh.", "The resistivity that is given without an axis is the inverse of the conductivity's mean over directions, the mean free path is a mean too, and the plasma energy a root mean square.", "In our tests on 19 superconductors, which were without spin–orbit coupling, λ in PBEsol missed the value inferred from experiment by a factor of 1.4 on average.", "It's in PBEsol since the DFT code's linear response in r²SCAN doesn't take spin–orbit coupling."], "caution": "Some of these results are doubtful; see the notes after them.", "structure": {"cell": {"a": 3.99, "b": 11.037, "c": 4.58}, "sites": [["Ca", "4c", 0, 0.14, 0.25], ["Au", "4c", 0, 0.4197, 0.25]], "relaxed_in": "r²SCAN", "starting_structure": "a calculated one from the Materials Project"}, "values": {"resistivity_300K_microohm_cm": 18, "resistivity_by_axis_300K_microohm_cm": {"a": 25, "b": 22, "c": 12}, "resistivity_rise_300K_percent_per_K": 0.35, "resistivity_77K_microohm_cm": 3.6, "resistivity_of_8nm_wire_along_best_of_three_axes_300K_microohm_cm": 20, "current_weighted_mean_free_path_300K_nm": 9.4, "drude_lifetime_300K_fs": 13, "electronic_thermal_conductivity_by_wiedemann_franz_300K_W_per_m_K": 41, "plasma_energy_eV": 4.7, "plasma_energy_by_axis_eV": {"a": 3.9, "b": 4.1, "c": 5.7}, "root_mean_square_fermi_speed_1e6_m_per_s": 0.51, "states_of_both_spins_at_fermi_level_per_eV_per_atom": 0.78, "electron_phonon_coupling_lambda": 0.36, "transport_electron_phonon_coupling": 0.35, "phonon_energy_below_which_half_of_the_transport_coupling_lies_meV": 7.9, "phonon_energy_below_which_half_of_the_resistivity_at_77K_lies_meV": 7.4}, "ground_state": {"method": "r²SCAN", "program": "dft", "energy_above_hull_meV_per_atom": 0, "magnetic_order": "none"}, "notes_on_the_results": {"notes": ["The values aren't for the structure given, but for the one to which it relaxes again in PBEsol without spin–orbit coupling, where its volume is 2.9% smaller.", "The density of states is averaged over much less than 0.1 eV, and a mean over that range differs from it.", "In μΩ cm, the resistivity is 1207 times the transport coupling, λ_tr, over the square of the plasma energy in eV, times 0.98 for how fully 300 K excites the phonons, and times 0.92 for the rest: the current favours the states that scatter least, and the bands change within kT of the Fermi level. The rise with temperature and the value at 77 K are by Ziman's formula, which at 77 K lay 10 to 80% above the full Boltzmann equation in our tests.", "The wire is a square one along c, the best of three directions at right angles, whose walls scatter every electron diffusely. Wires in other directions may differ: in our two tests on cubic metals, they gave up to 7% more in NiAl, and about twice as much in ReO₃.", "The mean free path isn't scaled to the converged plasma energy, and its convergence with the mesh for the Fermi surface wasn't checked. With an eighth of the points on the mesh for the Fermi surface, the resistivity comes out 2% lower, and changes by up to 4% along single directions, and the wire's differs by 7%. The full mesh's density of states is within 3% of the converged one. The phonons' own mesh wasn't refined. The phonons were calculated directly at none of the wavevectors that would double the primitive cell, so an instability there could be missed.", "The Fermi level lies on a narrow peak, where the density of states is 39% above its mean over about 0.2 eV either way. The smeared phonons don't feel that peak, and scattering would wash it out, so λ may be too high."]}, "run_times": {"this_property": ["PBEsol single point (4 atoms, 100 k-points): 5 s on 4 vCPUs (AMD EPYC).", "PBEsol relaxation (4 atoms, 420 k-points, 6 steps): 14 s on 4 vCPUs (AMD EPYC).", "PBEsol relaxation (4 atoms, 2,160 k-points, 6 steps): 16 s on 16 vCPUs (AMD EPYC).", "PBEsol+SOC DFPT electron–phonon coupling with its ground state, Boltzmann resistivity and Eliashberg equations (4 atoms, 9×9×9 k-mesh, 3×3×3 q-mesh, 22×22×22 fine k- and q-mesh): 74 min on 60 vCPUs (Intel Xeon).", "Together these used 75 vCPU-hours."]}}